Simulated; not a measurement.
{"formula": "NbFe5Al4", "space_group": "P4/mmm", "property": "Bader charges", "method": {"name": "r²SCAN, with Bader's analysis of the density", "program": "our DFT code", "known_error": "In our tests on over 100 crystals, our DFT code's and VASP's mean charges of an element differed by 0.01 e in the median, and by about 0.3 e at most, in perchlorates, where our DFT code's match a calculation with all the electrons."}, "notes": ["Sites are numbered by element in the order of the structure's list, and are given only where an element's atoms differ by 0.05 e or more.", "A Bader charge is not an oxidation state: in a salt it's usually smaller, and in an alloy it also counts how the atoms share the space.", "Our own script averages the atoms' charges, and gives any maximum of the density on a bond between two like atoms of a non-metal or metalloid to those atoms.", "Electrons between the atoms, as in an electride, count as an atom's unless the density has a maximum there.", "The remaining notes are on the crystal's structure and ground state.", "r²SCAN puts the magnetic metals Cr, Fe and Co too low in energy beside many of their compounds, so one that has been made can seem unstable, most of all where that element is among its competing phases.", "r²SCAN can give a metal moments that are too large, or that the real one lacks, and can choose the wrong order."], "caution": "The crystal's structure or ground state is in some doubt; see the notes after the results.", "values": {"mean_charges_e": {"Nb": 0.87, "Fe": -1.34, "Al": 1.45}, "charges_of_unlike_sites_e": {"Fe1": -1.45, "Fe2": -1.11, "Fe3": -1.51, "Al1": 1.33, "Al2": 1.57}, "mean_basin_volumes_Å3": {"Nb": 13.8, "Fe": 17.0, "Al": 7.5}}, "structure": {"cell": {"a": 3.04, "c": 13.925}, "sites": [["Nb", "1a", 0, 0, 0], ["Fe", "1d", 0.5, 0.5, 0.5], ["Fe", "2h", 0.5, 0.5, 0.1079], ["Fe", "2h", 0.5, 0.5, 0.3111], ["Al", "2g", 0, 0, 0.2074], ["Al", "2g", 0, 0, 0.4035]], "relaxed_in": "r²SCAN", "starting_structure": "a calculated one from the Alexandria database"}, "ground_state": {"method": "r²SCAN", "program": "our DFT code", "energy_above_hull_meV_per_atom": 131, "magnetic_order": "antiferromagnetic"}, "notes_on_the_results": {"notes": ["The remaining notes are on the crystal's structure and ground state.", "In its magnetic order, a distortion strains the crystal by up to 1.9%, which is averaged out in the structure that is given."]}, "run_times": {"this_property": ["Our DFT code, r²SCAN single point with Bader charges (20 atoms, 384 k-points, spin-polarised): 2.2 min on 16 vCPUs (AMD EPYC)."]}}